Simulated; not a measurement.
{"formula": "V5Ru6Zn", "space_group": "Immm", "property": "relaxed structure and formation energy", "method": {"name": "r²SCAN", "program": "dft", "known_error": "On magnetic metals in our tests, it missed measured formation enthalpies by 0.08 eV per atom and volumes by 2% on average. Its competing phases and elements may have used any of our builds. Put on one zero, their energies agreed within 0.13 meV per atom in nine of ten, but about one magnetic run in fifty ended in another state."}, "notes": ["A learned potential took the relaxation's first steps, and DFT finished it. No distortion of lower symmetry was looked for, except any that an order of spins or orbitals brings, so the crystal may be unstable against one.", "The hull is built from a list of measured and predicted phases of these elements, in the same method. Most of those were relaxed by a learned potential and then loosely by DFT, which in a few left the potential's cell as it was.", "In our tests the cohesive energies of 22 transition metals missed by 0.4 eV per atom on average, and a compound carries its elements' errors in proportion.", "The states at the Fermi level are averaged over about 0.1 eV.", "A label such as V1 counts that element's sites, in the structure's order.", "The formation energy is relative to bcc V, hcp Ru and hcp Zn.", "r²SCAN can give a metal moments that are too large, or that the real one lacks, and can choose the wrong order."], "caution": "Some of these results are doubtful; see the notes after them.", "values": {"formation_energy_eV_per_atom": -0.343, "energy_above_hull_meV_per_atom": 17, "cohesive_energy_eV_per_atom": 5.56, "band_gap_eV": 0.0, "states_at_fermi_level_per_eV_per_atom": 0.72, "unenhanced_sommerfeld_coefficient_mJ_per_K2_per_mol_of_atoms": 1.69, "density_g_per_cm3": 9.62, "volume_Å3_per_atom": 13.32, "magnetic_order": "ferromagnetic", "kind_of_order_is_decided_in_this_method": true, "net_moment_μB_per_formula_unit": 2.09, "dimensions_of_bonding": 3, "is_polar": false, "nearest_neighbours_Å": {"V–Ru": 2.57, "Ru–Zn": 2.6}, "neighbours": {"V1": "8 Ru (4 at 2.58 and 4 at 2.60 Å), 4 V at 2.98 Å and 2 Zn at 2.98 Å", "V2": "8 Ru (2 at 2.57 and 6 at 2.59 Å), 2 Zn at 2.96 Å and 4 V (2 at 2.98 and 2 at 3.02 Å)", "V3": "8 Ru (4 at 2.57 and 4 at 2.58 Å) and 6 V (4 at 2.98 and 2 at 3.02 Å)", "Ru1": "6 V (4 at 2.57 and 2 at 2.58 Å), 2 Zn at 2.60 Å and 6 Ru (1 at 2.95, 4 at 3.01 and 1 at 3.02 Å)", "Ru2": "7 V at 2.57 to 2.60 Å, 1 Zn at 2.61 Å and 6 Ru at 2.95 to 3.01 Å", "Zn": "8 Ru (4 at 2.60 and 4 at 2.61 Å) and 6 V (4 at 2.96 and 2 at 2.98 Å)"}, "lowest_mixture_of_other_formulas": [{"formula": "V3Ru4Zn", "space_group": "R-3m", "share_of_atoms": 0.667, "formation_energy_eV_per_atom": -0.376, "structure_is_by_analogy": true}, {"formula": "V5Ru3", "space_group": "Cmmm", "share_of_atoms": 0.167, "formation_energy_eV_per_atom": -0.367, "structure_is_from": "Alexandria"}, {"formula": "V3Ru5", "space_group": "Pbam", "share_of_atoms": 0.167, "formation_energy_eV_per_atom": -0.29, "structure_is_by_analogy": true}], "energy_above_that_mixture_meV_per_atom": 17}, "structure": {"cell": {"a": 4.231, "b": 5.969, "c": 12.661}, "sites": [["V", "2a", 0, 0, 0], ["V", "4i", 0, 0, 0.3361], ["V", "4j", 0.5, 0, 0.166], ["Ru", "4h", 0, 0.2532, 0.5], ["Ru", "8l", 0, 0.2488, 0.169], ["Zn", "2d", 0.5, 0, 0.5]], "relaxed_in": "r²SCAN", "before_relaxation": {"source": "a calculated one from the Alexandria database", "space_group": "Immm", "cell": {"a": 4.255, "b": 6.007, "c": 12.769}, "sites": [["V", "2a", 0, 0, 0], ["V", "4i", 0, 0, 0.3344], ["V", "4j", 0.5, 0, 0.1651], ["Ru", "4h", 0, 0.2527, 0.5], ["Ru", "8l", 0, 0.2492, 0.1688], ["Zn", "2d", 0.5, 0, 0.5]]}}, "notes_on_the_results": {"notes": ["Another structure of this formula, one built by analogy with a form of V₅Ru₆Ge, in space group Cmmm, lies 3 meV per atom below the crystal, which counts as a tie, and has nearly the same volume."]}, "run_times": {"relaxation_and_ground_state": ["The learned potential PET-OMat, first guess at the structure, which DFT may not use (12 atoms): 10 s on 4 vCPUs (AMD EPYC).", "r²SCAN single point, 9 runs (12 atoms): from 10 s (192 k-points, light settings) to 77 s (192 k-points, spin-polarised, light settings) on 4 vCPUs, summing to 5.9 min.", "r²SCAN single point, 16 runs (spin-polarised): from 8 s (12 atoms, 288 k-points, light settings) to 1.7 min (24 atoms, 96 k-points, light settings) on 16 vCPUs, summing to 9.5 min.", "r²SCAN relaxation, 5 runs (spin-polarised): from 23 s (12 atoms, 243 k-points, 6 steps) to 2.4 min (24 atoms, 288 k-points, 4 steps) on 16 vCPUs, summing to 5.9 min.", "r²SCAN single point, 4 runs (24 atoms, spin-polarised, light settings): from 48 s (120 k-points) to 4.3 min (144 k-points) on 16 vCPUs (AMD EPYC), summing to 8.8 min.", "r²SCAN single point with band energies (12 atoms, 576 k-points, bands at 233 k-points, spin-polarised): 32 s on 16 vCPUs (AMD EPYC).", "Together these used 7.0 vCPU-hours."]}}